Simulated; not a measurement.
{"formula": "La2Pd4InAs3", "space_group": "P-4m2", "property": "band gap", "method": {"name": "HSE06, without phonons or spin–orbit coupling, but for the values that name the coupling", "program": "dft", "known_error": "In our tests HSE06 closed several narrow gaps, of up to 0.3 eV, and an optical one of 0.75 eV. A zero can also be false where the real crystal has a lower symmetry."}, "structure": {"cell": {"a": 4.295, "c": 10.978}, "sites": [["La", "2g", 0, 0.5, 0.2311], ["Pd", "1a", 0, 0, 0], ["Pd", "1b", 0.5, 0.5, 0], ["Pd", "2g", 0, 0.5, 0.6459], ["In", "1c", 0.5, 0.5, 0.5], ["As", "1d", 0, 0, 0.5], ["As", "2g", 0, 0.5, 0.8693]], "relaxed_in": "r²SCAN", "starting_structure": "a calculated one from the Alexandria database"}, "values": {"band_gap_eV": 0.0, "band_gap_with_spin_orbit_eV": 0.0}, "ground_state": {"method": "r²SCAN", "program": "dft", "energy_above_hull_meV_per_atom": 77, "band_gap_eV": 0.0, "magnetic_order": "none"}, "notes_on_the_results": {"notes": ["When HSE06 is made self-consistent with spin–orbit coupling, there is still no gap."]}, "run_times": {"this_property": ["HSE06 single point with band energies (10 atoms, 147 k-points, bands at 10 k-points): 55 s on 16 vCPUs (AMD EPYC).", "r²SCAN+SOC single point with band energies (10 atoms, 128 k-points, with a search for the band edges over many further k-points): 24 s on 16 vCPUs (AMD EPYC).", "HSE06+SOC single point with band energies (10 atoms, 147 k-points, bands at 4 k-points): 4.3 min on 32 vCPUs (AMD EPYC).", "Together these used 2.7 vCPU-hours."]}}